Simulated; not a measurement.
{"formula": "Mo3Se2S4", "space_group": "P3m1", "property": "Raman spectrum", "method": {"name": "harmonic modes at Γ, from force constants by displacements in r²SCAN+rVV10, and Born charges and Raman tensors by perturbation theory in r²SCAN, with Placzek's formula for a powder's areas at 532 nm and 300 K, off resonance", "program": "The DFT code, with our own scripts for the modes, their symmetries and their areas", "known_error": "In our tests on 40 insulators, half of 110 measured Raman lines were met within 1.4%, and nine in ten within 7%; the line of largest area was the one that is measured strongest in 8 of 10 crystals (whose spectra we took from memory), and no efficiency was set against a measured one."}, "notes": ["Strongest means of largest area. Widths aren't calculated, and a narrow line may stand taller.", "Only a few kinds of bond are examined in naming a mode's motion, so it may also stretch others.", "Polar modes are given at their transverse frequencies, with only the Raman area that is scattered within about 15 cm⁻¹ of those. Their longitudinal and oblique waves scatter at other frequencies, and are left out of the lines, the total and the shares.", "Stability away from Γ wasn't calculated."], "caution": "Some of these results are doubtful; see the notes after them.", "values": {"lines_allowed_by_symmetry": 16, "strongest_line_cm-1": 247, "strongest_line_percent_of_area": 35, "strongest_line_efficiency_1e-9_per_cm_per_sr": 1600, "total_efficiency_1e-9_per_cm_per_sr": 4600, "lines": [{"frequency_cm-1": 4, "symmetry": "E", "area_percent_of_strongest": null, "kinetic_energy_and_motion": "Mo 50%, Se 27%, S 23%"}, {"frequency_cm-1": 26, "symmetry": "E", "area_percent_of_strongest": null, "kinetic_energy_and_motion": "Mo 57%, S 35%"}, {"frequency_cm-1": 37, "symmetry": "A1", "area_percent_of_strongest": null, "kinetic_energy_and_motion": "Mo 49%, Se 33%, S 19%"}, {"frequency_cm-1": 46, "symmetry": "A1", "area_percent_of_strongest": null, "kinetic_energy_and_motion": "Mo 60%, S 38%"}, {"frequency_cm-1": 171, "symmetry": "E", "area_percent_of_strongest": "<1", "kinetic_energy_and_motion": "Se 100%"}, {"frequency_cm-1": 247, "symmetry": "A1", "area_percent_of_strongest": 100, "kinetic_energy_and_motion": "Se 100%; stretches Mo–Se"}, {"frequency_cm-1": 280, "symmetry": "E", "area_percent_of_strongest": "<1", "kinetic_energy_and_motion": "S 100%; stretches Mo–S"}, {"frequency_cm-1": 282, "symmetry": "E", "area_percent_of_strongest": "<1", "kinetic_energy_and_motion": "S 100%; stretches Mo–S"}, {"frequency_cm-1": 294, "symmetry": "E", "area_percent_of_strongest": 10, "kinetic_energy_and_motion": "Mo 62%, Se 38%; stretches Mo–Se"}, {"frequency_cm-1": 362, "symmetry": "A1", "area_percent_of_strongest": "<1", "kinetic_energy_and_motion": "Mo 62%, Se 38%; stretches Mo–Se"}, {"frequency_cm-1": 377, "symmetry": "E", "area_percent_of_strongest": 74, "kinetic_energy_and_motion": "S 60%, Mo 40%; stretches Mo–S"}, {"frequency_cm-1": 377, "symmetry": "E", "area_percent_of_strongest": 41, "kinetic_energy_and_motion": "S 60%, Mo 40%; stretches Mo–S"}, {"frequency_cm-1": 409, "symmetry": "A1", "area_percent_of_strongest": "<1", "kinetic_energy_and_motion": "S 100%; stretches Mo–S"}, {"frequency_cm-1": 412, "symmetry": "A1", "area_percent_of_strongest": 57, "kinetic_energy_and_motion": "S 100%; stretches Mo–S"}, {"frequency_cm-1": 464, "symmetry": "A1", "area_percent_of_strongest": "<1", "kinetic_energy_and_motion": "S 60%, Mo 40%; stretches Mo–S"}, {"frequency_cm-1": 466, "symmetry": "A1", "area_percent_of_strongest": "<1", "kinetic_energy_and_motion": "S 61%, Mo 39%; stretches Mo–S"}], "optical_modes_by_where_symmetry_allows_them": {"Raman and infrared": "8A1 + 8E"}, "mean_electronic_permittivity": 11.65}, "structure": {"cell": {"a": 3.214, "c": 19.581}, "sites": [["Mo", "1a", 0, 0, 0], ["Mo", "1a", 0, 0, 0.3572], ["Mo", "1b", "1/3", "2/3", 0.673], ["Se", "1b", "1/3", "2/3", 0.0863], ["Se", "1b", "1/3", "2/3", 0.9137], ["S", "1a", 0, 0, 0.5942], ["S", "1a", 0, 0, 0.7518], ["S", "1b", "1/3", "2/3", 0.2785], ["S", "1b", "1/3", "2/3", 0.436]], "relaxed_in": "r²SCAN+rVV10", "starting_structure": "a calculated one from the Alexandria database"}, "ground_state": {"method": "r²SCAN+rVV10", "program": "dft", "energy_above_hull_meV_per_atom": 20, "magnetic_order": "none"}, "notes_on_the_results": {"notes": ["Its lines under 50 cm⁻¹ aren't counted among the strongest, in the shares or in the efficiencies. They lie close to the laser's own line, and their areas go nearly as the inverse square of an unsure frequency. As calculated, and in percent of the strongest line above 50 cm⁻¹, those areas are 187 at 4, 16 at 26, 7 at 37 and under 1 at 46 cm⁻¹.", "The line at 377 cm⁻¹ is 74% as strong as the strongest, so the calculation's error could make them change places.", "In the vibration at 247 cm⁻¹, with the largest move of an atom taken as 0.1 Å, the first-order changes of length include +0.07 Å for Mo–Se (2.51 Å long).", "For the three strongest lines above 50 cm⁻¹, the sites with at least 15% of the kinetic energy are: Se2 (50%) and Se1 (50%) in the A1 line at 247 cm⁻¹; Mo3 (40%), S1 (30%) and S2 (30%) in the E line at 377 cm⁻¹; S2 (26%), S3 (25%), S1 (24%) and S4 (24%) in the A1 line at 412 cm⁻¹. An element's sites are numbered in the structure's order.", "With a least direct gap of only 0.91 eV in r²SCAN+rVV10, the Raman strengths are rough, and in our test a gap of 1.2 eV gave ZnO the wrong strongest line. They grow fast as a gap narrows, so any error in the gap shows in them, and a laser of 2.33 eV that is near the real gap, or above it, gives other strengths, by resonance.", "The lowest frequency is too near zero to tell whether the crystal would distort, since for such a vibration a real one under 20 cm⁻¹ can't be told from an imaginary one.", "The remaining notes are on the crystal's structure and ground state.", "In a separate calculation of its elastic constants at 0 K, a strain lowered the structure's energy, so it came out mechanically unstable. These values are for it undistorted.", "At its size, the gap in r²SCAN+rVV10 is typically 20 to 40% too narrow, by our tests, and can be under half the real one."]}, "run_times": {"this_property": ["r²SCAN+rVV10 finite-difference Γ-point phonons with their ground state (9 atoms, 200 k-points): 78 s on 16 vCPUs (AMD EPYC).", "r²SCAN DFPT permittivity and Born charges with their ground state (9 atoms, 200 k-points, further k-points of its own for the field's response): 22 s on 16 vCPUs (AMD EPYC).", "r²SCAN DFPT Raman tensors and χ⁽²⁾ with their ground state (9 atoms, 98 k-points, 507-point k-mesh for the density and further k-points of its own for the field's response): 1.8 min on 16 vCPUs (AMD EPYC).", "Together these used 55 vCPU-minutes."]}}